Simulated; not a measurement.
{"property": "hyperfine couplings of a paramagnetic defect, as ESR and ENDOR would see them", "host": "polar orthorhombic HfO₂", "formula": "HfO2", "defect": "Sr on a site of Hf next to a vacancy of O", "symbol": "Sr_Hf–v_O", "charge": 1, "spin_S": "1/2", "lies_on": "site 1 of O's 2 kinds (3 Hf at a mean 2.10 Å in the crystal)", "method": "Every coupling is calculated by DFT, and not measured, in the plane-wave PAW program VASP 6.6.1 (a patched build), with the tensors as in Szász, Hornos, Marsman and Gali (Phys. Rev. B 88, 075202). Each is under its method's name: the screened hybrid HSE06; DD-PBE0, an unscreened hybrid with a share of 1/ε∞ = 0.212 of exact exchange (with ε∞ from r²SCAN in our DFT code); the meta-GGA r²SCAN; or the GGA PBEsol. With less exact exchange a trapped carrier tends to spread further. The cell has 144 sites, on r²SCAN's lattice from our DFT code, with the Γ point alone, a cutoff of 400 eV and the PAW files Hf_sv, O and Sr_sv_GW. The starting structure and the spin came from an earlier search over sites, shapes and spins, in r²SCAN and HSE06 in our DFT code. HSE06 relaxed it at that spin, aiming at forces under 0.05 eV/Å. Each method was then made self-consistent at that one structure and spin, from HSE06's orbitals. The contact term includes VASP's perturbative term for the core's polarisation at O, which VASP finds with a GGA's potential in every method. It leaves out the frozen core's polarisation at Hf and Sr. No quadrupole coupling is given for Hf, as the field gradient there depends too much on the PAW file or on spin–orbit coupling. The calculation is scalar-relativistic, with no spin–orbit coupling, and so has no g shift and no orbital term. It has no vibrations either. Nuclear spins, moments and abundances are from EasySpin's table, after Stone (IAEA INDC(NDS)-0658 and 0650).", "lab_check": "For nuclei other than transition-metal guests' own, the method passed its check against 73 measured couplings of 45 centres: HSE06's median error in a coupling's size was 7%, with 65 within 30%. DD-PBE0's was 7%, r²SCAN's 10% and PBEsol's 19%. HSE06's median error in 16 measured quadrupole couplings' sizes was 8%, and 58 of 71 centres had the point group of their source's model. Signs weren't checked, and many of the measured values were read from abstracts or from others' tables. Another 8 measured centres have no finished calculation.", "known_error": "In tests in HSE06 on a few centres, the largest coupling of the atom with the most spin changed by up to 7% in a cell twice as large (5 centres, in SiC, AlN, Si₃N₄ and HfO₂), by up to 3% with a higher cutoff and finer grids (9 centres), and by under 1% when relaxed further (10). In the first two of those tests, weaker couplings changed by up to 11% and 6%. All of those were at the Γ point. For five more centres in smaller cells of InGaZnO₄, In₂O₃ and ZnO, three of them at a mean-value point, the higher cutoff and finer grids changed none by over 4%. In narrower gaps the spin reaches further, and the errors are larger: for Se⁺ in Si, in PBEsol, 512 sites on a mesh changed the nearest Si's coupling by about 20%, and a weaker one by over a factor of two. Each PAW file was tested on a few small radicals or free ions, against all-electron X2C in PySCF in the same functional, with the coupling's operator by our own code. Each isotope below has VASP's error in a for the worst test with s-like spin, and for the worst with pure p or d spin, whose a comes from polarisation alone, where there was such a test. Those errors are percentages of the all-electron HSE06 value, and a positive one lies on the side away from zero. With p or d spin, much of r²SCAN's and PBEsol's difference from HSE06 in a is this error in the core's treatment, so b and the atoms' spins compare the functionals more fairly. The field gradients weren't tested in that way. Quadrupole couplings of B, Zn, Ga, Ge and In may be somewhat off. Searching 61 defects again, with three times the random moves, found a lower state at 7 of their 183 stable charges (4%).", "definitions": "Couplings are for H = S·A·I, with the state's whole spin S, and include the sign of the isotope's magnetic moment. The isotropic part a is the contact term. The axial part b is half of the dipolar principal value of largest size, so an axial tensor has a + 2b along its axis and a − b across it. At g = 2, 28.0 MHz splits a line by 1 mT. Vzz is the electric field gradient's principal value of largest size, and η is |Vxx − Vyy|/|Vzz|. In the methods other than HSE06, b and Vzz are from the principal values whose axes lie nearest to HSE06's. An atom's spin is the net spin, in electrons, of all the space that is nearer to it than to any other atom, so a vacancy's is shared among its neighbours. The parts by angular momentum are those within its PAW sphere, which misses much of a diffuse orbital and can take in some of a neighbour's. Places are in Å from the defect's middle. They and the axes are in the Cartesian frame of the primitive cell below. A small v is a vacancy.", "notes": ["In the search this charge was never the lowest, at any Fermi level in the gap, so it would be seen only out of equilibrium, as after light or irradiation.", "In the search for starts this host's cell held electrons even around isovalent Zr, so a weakly held electron may be partly the host's own."], "structure_in_HSE06": {"in_words": "One Sr lies on a 7-fold site of Hf, with 7 O at 2.30 to 2.72 Å. A 3-fold site of O is empty, 1.82 Å from the Sr. Of the host's other atoms, these have drawn together: O–Hf from 3.42 to 2.81 Å.", "atoms_as_element_x_y_z_spin": ["Sr 0.35 -0.76 0.37 0.01", "O -1.04 2.72 -0.88 0.00", "O -1.00 -2.05 1.70 0.00", "O 2.33 0.17 -0.46 0.00", "Hf 0.23 1.86 -2.38 0.00", "Hf -2.31 1.81 0.46 0.00", "O -1.17 -2.04 -1.01 0.00", "O 1.78 -2.31 1.67 0.01", "O 1.68 -2.41 -0.99 0.00", "O -1.36 0.65 1.96 0.02", "O -2.82 0.06 -0.40 0.00", "O 1.08 0.02 2.81 0.52", "O 1.51 2.71 -0.96 0.00", "O -1.53 0.75 -2.88 0.00", "O 1.01 0.07 -2.84 0.00", "O 2.26 0.08 4.66 0.45"]}, "spin_on_all_atoms_by_element": {"HSE06": {"Hf": -0.03, "O": 1.02, "Sr": 0.01}, "DD-PBE0": {"Hf": -0.03, "O": 1.02, "Sr": 0.01}, "r²SCAN": {"Hf": -0.03, "O": 1.02, "Sr": 0.01}, "PBEsol": {"Hf": -0.02, "O": 1.01, "Sr": 0.01}}, "isotopes": {"⁸⁷Sr": {"I": "9/2", "γ/2π_MHz/T": -1.851, "Q_barn": 0.305, "natural_abundance_percent": 7.0, "tests_on_radicals": {"with s-like spin": {"all_electron_a_in_HSE06_MHz": -405, "VASP's_error_percent": {"HSE06": -2, "r²SCAN": 24, "PBEsol": -1}}, "VASP's_error_in_b_in_HSE06_percent": 8}}, "¹⁷O": {"I": "5/2", "γ/2π_MHz/T": -5.774, "Q_barn": -0.0256, "natural_abundance_percent": 0.038, "tests_on_radicals": {"with s-like spin": {"all_electron_a_in_HSE06_MHz": -275, "VASP's_error_percent": {"HSE06": 3, "r²SCAN": 15, "PBEsol": 6}}, "with pure p spin": {"all_electron_a_in_HSE06_MHz": -58.8, "VASP's_error_percent": {"HSE06": 5, "r²SCAN": 69, "PBEsol": 19}}, "VASP's_error_in_b_in_HSE06_percent": 2}}, "¹⁷⁷Hf": {"I": "7/2", "γ/2π_MHz/T": 1.728, "Q_barn": 3.37, "natural_abundance_percent": 18.6, "tests_on_radicals": {"with pure d spin": "none", "with s-like spin": {"all_electron_a_in_HSE06_MHz": 511, "VASP's_error_percent": {"HSE06": 10, "r²SCAN": 10, "PBEsol": 12}}, "VASP's_error_in_b_in_HSE06_percent": -7}}}, "about_the_shells": "No symmetry was imposed on the runs. The approximate point group has those of the crystal's operations that keep the nearby atoms within 0.07 Å (0.2 Å in a flexible network, if its bonds match), and the main spins and their couplings within 15%, in HSE06 or on a mesh if one was run. Spins and tensors are averaged over it, since the supercell and its k-point often have less symmetry than the defect. Where they split like nuclei by more than that, the group found is too low. A shell is the nuclei of one element that lie about as far from the defect's middle and whose principal values match within about 5% of the largest, by symmetry or by chance. Its values are their mean, and its place, neighbours and axis are those of one of them. Only the defect's own atoms, those with the most spin and the most strongly coupled are given, and none that lies nearly as close to the defect's image in the next cell. The values are for one frozen structure, whose spin can be gathered on fewer atoms than ESR finds. A real centre that hops or tunnels between like distortions shows their average, and one on another of the host's sites may differ.", "approximate_point_group": "C1", "shells": [{"nucleus": "⁸⁷Sr", "count": 1, "role": "the defect's own", "place_Å": "0.35 -0.76 0.37", "from_the_nearest_atom_with_the_most_spin_Å": 2.67, "neighbours": "7 O at 2.30 to 2.72 Å", "spin_on_each_atom": {"HSE06": 0.007, "DD-PBE0": 0.007, "r²SCAN": 0.007, "PBEsol": 0.008}, "spin_in_its_sphere_in_HSE06": {"p": 0.003, "d": 0.004, "f": 0.001}, "isotropic_a_MHz": {"HSE06": -1.64, "DD-PBE0": -1.54, "r²SCAN": -2.96, "PBEsol": -0.41}, "axial_b_MHz": {"HSE06": -1.63, "DD-PBE0": -1.63, "r²SCAN": -1.68, "PBEsol": -1.51}, "principal_values_in_HSE06_MHz": [-4.9, -0.02, 0.01], "axis_of_b_in_HSE06": "0.34 0.40 0.85", "quadrupole_coupling_eQVzz/h_MHz": {"HSE06": -123, "DD-PBE0": -123, "r²SCAN": -124, "PBEsol": -117}, "η_in_HSE06": 0.52}, {"nucleus": "¹⁷O", "count": 1, "role": "the one with the most spin in HSE06", "place_Å": "1.08 0.02 2.81", "neighbours": "3 Hf at 2.07 to 2.81 Å, 1 O at 2.19 Å and 1 Sr at 2.67 Å", "spin_on_each_atom": {"HSE06": 0.516, "DD-PBE0": 0.508, "r²SCAN": 0.485, "PBEsol": 0.438}, "spin_in_its_sphere_in_HSE06": {"s": 0.01, "p": 0.435}, "isotropic_a_MHz": {"HSE06": -52.6, "DD-PBE0": -48.8, "r²SCAN": -76.1, "PBEsol": -32.7}, "core's_part_of_a_in_HSE06_MHz": 70.3, "axial_b_MHz": {"HSE06": -81.9, "DD-PBE0": -80.5, "r²SCAN": -77.0, "PBEsol": -66.9}, "principal_values_in_HSE06_MHz": [-216, 30.0, 28.5], "axis_of_b_in_HSE06": "0.46 0.20 0.86", "quadrupole_coupling_eQVzz/h_MHz": {"HSE06": -8.84, "DD-PBE0": -8.68, "r²SCAN": -8.07, "PBEsol": -7.02}, "η_in_HSE06": 0.3}, {"nucleus": "¹⁷O", "count": 1, "place_Å": "2.26 0.08 4.66", "from_the_nearest_atom_with_the_most_spin_Å": 2.19, "neighbours": "3 Hf at 2.10 to 2.19 Å and 1 O at 2.19 Å", "spin_on_each_atom": {"HSE06": 0.45, "DD-PBE0": 0.448, "r²SCAN": 0.439, "PBEsol": 0.415}, "spin_in_its_sphere_in_HSE06": {"s": 0.011, "p": 0.382}, "isotropic_a_MHz": {"HSE06": -62.2, "DD-PBE0": -58.1, "r²SCAN": -80.9, "PBEsol": -38.8}, "core's_part_of_a_in_HSE06_MHz": 62.2, "axial_b_MHz": {"HSE06": -72.6, "DD-PBE0": -72.2, "r²SCAN": -70.5, "PBEsol": -64.5}, "principal_values_in_HSE06_MHz": [-207, 10.7, 10.2], "axis_of_b_in_HSE06": "0.60 -0.25 0.76", "quadrupole_coupling_eQVzz/h_MHz": {"HSE06": -6.81, "DD-PBE0": -6.78, "r²SCAN": -6.5, "PBEsol": -5.9}, "η_in_HSE06": 0.08}, {"nucleus": "¹⁷⁷Hf", "count": 1, "place_Å": "2.87 -1.03 2.88", "from_the_nearest_atom_with_the_most_spin_Å": 2.08, "neighbours": "7 O at 2.05 to 2.26 Å", "spin_on_each_atom": {"HSE06": -0.014, "DD-PBE0": -0.013, "r²SCAN": -0.012, "PBEsol": -0.009}, "spin_in_its_sphere_in_HSE06": {"s": -0.001, "p": -0.001, "d": -0.013}, "isotropic_a_MHz": {"HSE06": -22.2, "DD-PBE0": -21.2, "r²SCAN": -20.4, "PBEsol": -16.7}, "axial_b_MHz": {"HSE06": -0.66, "DD-PBE0": -0.63, "r²SCAN": -0.62, "PBEsol": -0.51}, "principal_values_in_HSE06_MHz": [-23.5, -21.9, -21.1], "axis_of_b_in_HSE06": "-0.39 0.63 0.67"}, {"nucleus": "¹⁷⁷Hf", "count": 1, "place_Å": "0.11 1.84 2.99", "from_the_nearest_atom_with_the_most_spin_Å": 2.07, "neighbours": "7 O at 2.07 to 2.23 Å", "spin_on_each_atom": {"HSE06": -0.006, "DD-PBE0": -0.005, "r²SCAN": -0.006, "PBEsol": -0.003}, "spin_in_its_sphere_in_HSE06": {"d": -0.006}, "isotropic_a_MHz": {"HSE06": -12.7, "DD-PBE0": -12.2, "r²SCAN": -12.7, "PBEsol": -10.3}, "axial_b_MHz": {"HSE06": -0.69, "DD-PBE0": -0.66, "r²SCAN": -0.63, "PBEsol": -0.52}, "principal_values_in_HSE06_MHz": [-14.1, -12.6, -11.5], "axis_of_b_in_HSE06": "-0.47 0.80 0.38"}, {"nucleus": "¹⁷O", "count": 1, "place_Å": "-1.36 0.65 1.96", "from_the_nearest_atom_with_the_most_spin_Å": 2.66, "neighbours": "3 Hf at 2.12 to 2.16 Å and 1 Sr at 2.72 Å", "spin_on_each_atom": {"HSE06": 0.019, "DD-PBE0": 0.02, "r²SCAN": 0.026, "PBEsol": 0.032}, "spin_in_its_sphere_in_HSE06": {"s": 0.001, "p": 0.018}, "isotropic_a_MHz": {"HSE06": -5.81, "DD-PBE0": -5.71, "r²SCAN": -7.39, "PBEsol": -5.42}, "core's_part_of_a_in_HSE06_MHz": 2.85, "axial_b_MHz": {"HSE06": -3.62, "DD-PBE0": -3.77, "r²SCAN": -4.58, "PBEsol": -5.2}, "principal_values_in_HSE06_MHz": [-13.0, -2.29, -2.1], "axis_of_b_in_HSE06": "0.95 -0.29 0.11", "quadrupole_coupling_eQVzz/h_MHz": {"HSE06": 1.66, "DD-PBE0": 1.65, "r²SCAN": 1.67, "PBEsol": 1.6}, "η_in_HSE06": 0.99}, {"nucleus": "¹⁷⁷Hf", "count": 1, "place_Å": "3.16 1.82 5.42", "from_the_nearest_atom_with_the_most_spin_Å": 3.79, "neighbours": "7 O at 2.09 to 2.24 Å", "spin_on_each_atom": {"HSE06": 0.0, "DD-PBE0": 0.001, "r²SCAN": -0.001, "PBEsol": 0.001}, "isotropic_a_MHz": {"HSE06": -10.3, "DD-PBE0": -10.2, "r²SCAN": -12.0, "PBEsol": -10.7}, "axial_b_MHz": {"HSE06": 1.11, "DD-PBE0": 1.12, "r²SCAN": 1.09, "PBEsol": 1.15}, "principal_values_in_HSE06_MHz": [-11.7, -11.1, -8.1], "axis_of_b_in_HSE06": "0.24 0.91 -0.34"}, {"nucleus": "¹⁷⁷Hf", "count": 1, "place_Å": "0.49 -0.95 5.38", "from_the_nearest_atom_with_the_most_spin_Å": 2.81, "neighbours": "8 O at 2.05 to 2.81 Å", "spin_on_each_atom": {"HSE06": -0.008, "DD-PBE0": -0.007, "r²SCAN": -0.007, "PBEsol": -0.006}, "spin_in_its_sphere_in_HSE06": {"p": -0.001, "d": -0.007}, "isotropic_a_MHz": {"HSE06": -8.88, "DD-PBE0": -8.51, "r²SCAN": -8.34, "PBEsol": -7.32}, "axial_b_MHz": {"HSE06": -0.38, "DD-PBE0": -0.35, "r²SCAN": -0.36, "PBEsol": -0.26}, "principal_values_in_HSE06_MHz": [-9.64, -8.81, -8.21], "axis_of_b_in_HSE06": "0.79 0.44 -0.43"}], "agreement_between_methods": {"about": "Each is against HSE06. The overlap is 1 − Σ|s − s′|/Σ(|s| + |s′|) over all atoms, and is 1 where their spins are the same. The counts and the mean are over the shells above that have a principal value of 5 MHz or more in HSE06, and the mean is of the changes' sizes, in the principal value whose axis lies nearest to that of HSE06's largest. DD-PBE0 has nearly HSE06's share of exact exchange in this host, so their agreement is little test.", "DD-PBE0": {"overlap_of_the_atoms'_spins": 0.99, "shells_with_the_same_sign_of_a": "7 of 7", "same_strongest_shell": true, "mean_change_in_the_largest_principal_value_percent": 3}, "r²SCAN": {"overlap_of_the_atoms'_spins": 0.96, "shells_with_the_same_sign_of_a": "7 of 7", "same_strongest_shell": true, "mean_change_in_the_largest_principal_value_percent": 10}, "PBEsol": {"overlap_of_the_atoms'_spins": 0.89, "shells_with_the_same_sign_of_a": "7 of 7", "same_strongest_shell": false, "mean_change_in_the_largest_principal_value_percent": 19}}, "host_crystal": {"space_group": "Pca2_1", "primitive_cell_Å": ["0.0000 5.0301 0.0000", "0.0000 0.0000 5.0588", "5.2461 0.0000 0.0000"], "supercell_matrix": [[-2, 1, -1], [1, -2, -1], [-1, -2, 1]], "nearest_image_Å": 12.4}, "run_times": ["a rough start in PBEsol or PBEsol+U, an HSE06 relaxation, and the couplings in HSE06 and then in the three other methods, in VASP (143 atoms): 7,287 s on 16 vCPUs (AMD EPYC)."]}